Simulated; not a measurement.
{"title": "On fluorinated α-Al₂O₃(0001), with 10.2 F per nm², one Al atom takes 1 Br in exchange for the surface's halide", "sort": "ligand exchange", "process": "A model of a step in thermal atomic layer etching. Materials and reagents are varied systematically, so this pair needn't be a known or workable etch.", "surface": "fluorinated α-Al₂O₃(0001), with 10.2 F per nm². The reacting atom is one of the top Al atoms, chosen for its bonds to F. As prepared it has 2 O and 2 F as neighbours, of which 1 F is terminal. But the starting surface here is a rebuilt form that a search found, 0.97 eV below the prepared one in r²SCAN+rVV10, in which the Al atom has moved 5.5 Å and has 3 F and 3 O as neighbours.", "notation": "Each energy is that of its equation's right side less the left, so it's negative where energy is released. What isn't in square brackets is a gas.", "series": [{"series": "On fluorides and fluorinated surfaces, a metal atom takes 1 Br in exchange for the surface's halide", "what_changes": "the surface", "here": "fluorinated α-Al₂O₃(0001), with 10.2 F per nm²"}, {"series": "On surfaces of Al₂O₃ that end in a halide, a metal atom takes 1 Br in exchange for the surface's halide", "what_changes": "the face or the site", "here": "fluorinated α-Al₂O₃(0001), with 10.2 F per nm²"}, {"series": "On fluorinated α-Al₂O₃(0001), with 10.2 F per nm², one Al atom takes 1 of an anionic ligand in exchange for the surface's halide", "what_changes": "the ligand", "here": "Br"}, {"series": "On fluorinated α-Al₂O₃(0001), with 10.2 F per nm², one Al atom takes one Br after another", "what_changes": "their number", "here": 1}], "method": {"slab": "The slab was cut from the bulk crystal, with 4 Al–O₃–Al layers, of which the lowest is held. Some of the top layer's O were each exchanged for two F, at places that were sought with the learned potential PET-MAD and ranked in r²SCAN+rVV10. Its back has the same ending, which is held too. For this record DFT relaxed all but the 42 held atoms of the slab's 154 (Al₅₆O₇₀F₂₈), in a periodic cell of 12.58 by 12.58 Å at 120° (1.37 nm²) that is 30 Å high.", "dft": "Plane-wave PAW DFT in our DFT code, with a cutoff of 570 eV (around which the plane waves fade out), the Γ point alone, Gaussian smearing of 0.02 eV and a dipole correction. Each gas is one molecule in a box, at the same cutoff. Structures were converged on r²SCAN+rVV10's own forces, to 0.03 eV/Å unless a doubt says otherwise, by our optimiser, in which a learned potential only chooses the next point. Each energy is then a single point with a search for lower electronic states, magnetic ones included. The values in HSE06-D3(BJ), rev-vdW-DF2, RPBE and ωB97M-V are such single points on r²SCAN+rVV10's structures, and not those methods' own minima or saddles. RPBE has no dispersion term, so can put a state that dispersion binds, as it does a large adsorbed molecule, far too high.", "search": "Each changed surface was searched with the potential PET-MAD-S 1.6, learned from r²SCAN without spin, with D3(BJ) added, in 432 to 672 relaxations from random starts, short hot dynamics, ligands placed anew and hops of anions. Only forms in which every ligand is whole and bonded to the reacting atom, and no other metal atom has moved by over 1.6 Å, were counted. Those counts include a deeper search, from new starts and with more moves of anions, for the starting surface, the surface with 1 Br on its Al atom and 1 F fewer and the surface without its Al atom and 3 F. The prepared surface stays the start unless DFT puts another form over 0.1 eV lower. A further search began from a form of the state before that DFT had relaxed. The vacancy was also searched without the limit on moves, which found nothing over 0.1 eV below the given form. More starts were then made from these states' forms and their relatives' (with other ligands, or more or fewer, on this slab or a like one), and most were first relaxed and ranked with a second learned potential. Such a start led DFT to the given form of [the starting surface] and [the surface without its Al atom and 3 F]. This record's counts and times leave out that ranking, and the starts that weren't kept. Molecules' shapes and spins were searched with the learned potential OrbMol-v2. DFT relaxed the lowest one or few of each, and its own lowest is given. A lower form may exist."}, "known_errors": ["This sort missed our check against the temperatures at which chlorosilanes and TiCl₄ begin to etch fluoride powders, which tests only an order. Over 17 cases, the energy of an atom's whole removal from one flat face in r²SCAN+rVV10 put 28 of 38 like pairs (74%) in the measured order, where the mark was 75% and chance gives 50%. Those cases rest on seven slabs, and no other ligand or sort of surface was tested.", "A search with twice the effort and another seed led DFT to a form of one of the changed surfaces over 0.1 eV lower in 11 of 46 repeated cases (by up to 1.33 eV). Those repeats were made without any deeper search. On halides, slabs with 1.5 to 2.1 times the atoms changed 12 cases' energies by 0.076 eV on average (2.1% of their mean size), and by at most 0.22. VASP, on the same structures and where it found the same total moments, changed 26 cases' energies by 0.035 eV on average (1.3% of their mean size), and by at most 0.18. A finer k-mesh changed 24 cases' energies by 0.007 eV on average (0.2% of their mean size), and by at most 0.08.", "With two or more ligands on the atom, one search alone can miss a far lower form. ", "Molecules and crystals passed our check of the changes between like cases, against measured or tabulated enthalpies, which include the vibrations that these energies lack. r²SCAN+rVV10's mean errors, with their shares of the enthalpies' mean size, were 0.17 eV (5%) for 19 sublimations of halides, 0.10 eV (9%) for 13 gaseous dimers and adducts, 0.31 eV (33%) for 9 gas reactions that each exchange two to four F for Cl (half of it from InF₃ alone) and 0.33 eV (35%) for 4 reactions that form gaseous acetylacetonates. In the first two groups its values mostly lie above the enthalpies. On r²SCAN+rVV10's structures the four shares were 4, 8, 50 and 52% in HSE06-D3(BJ); 11, 10, 39 and 46% in rev-vdW-DF2; 43, 42, 41 and 53% in RPBE; 4, 5, 35 and 24% in ωB97M-V.", "Energies are electronic ones, extrapolated to no smearing, with no zero-point, thermal or entropy terms and no spin–orbit coupling. They hold for this slab and coverage, and the slab's size wasn't varied for this case.", "These are differences between minima. No barrier was calculated, nor any decomposition of the ligands, and each gas is the one written molecule, though some would condense or form larger ones."], "values": [{"quantity": "energy to take up the last ligand from its acid", "definition": "[the starting surface] + HBr → [the surface with 1 Br on its Al atom and 1 F fewer] + HF", "eV": {"r²SCAN+rVV10": 0.17, "HSE06-D3(BJ)": -0.06, "rev-vdW-DF2": 0.14, "RPBE": 0.12, "ωB97M-V": 0.15}, "agreement": "The 4 methods with dispersion disagree on the sign, and span 0.23 eV, or 135% of r²SCAN+rVV10's value. RPBE, without dispersion, has the same sign as r²SCAN+rVV10."}, {"quantity": "energy for the atom to leave with its ligands", "definition": "[the surface with 1 Br on its Al atom and 1 F fewer] → [the surface without its Al atom and 3 F] + AlF₂Br", "eV": {"r²SCAN+rVV10": 4.5, "HSE06-D3(BJ)": 4.49, "rev-vdW-DF2": 4.0, "RPBE": 2.93, "ωB97M-V": 4.36}, "agreement": "The 4 methods with dispersion agree on the sign, and span 0.50 eV, or 11% of r²SCAN+rVV10's value. RPBE, without dispersion, has the same sign as r²SCAN+rVV10."}, {"quantity": "energy for the atom to leave as its plain halide", "definition": "[the starting surface] → [the surface without its Al atom and 3 F] + AlF₃", "eV": {"r²SCAN+rVV10": 4.46, "HSE06-D3(BJ)": 4.29, "rev-vdW-DF2": 3.89, "RPBE": 2.86, "ωB97M-V": 4.3}, "agreement": "The 4 methods with dispersion agree on the sign, and span 0.57 eV, or 13% of r²SCAN+rVV10's value. RPBE, without dispersion, has the same sign as r²SCAN+rVV10."}, {"quantity": "energy of the whole removal from this site", "definition": "[the starting surface] + HBr → [the surface without its Al atom and 3 F] + AlF₂Br + HF", "eV": {"r²SCAN+rVV10": 4.67, "HSE06-D3(BJ)": 4.43, "rev-vdW-DF2": 4.13, "RPBE": 3.05, "ωB97M-V": 4.51}, "agreement": "The 4 methods with dispersion agree on the sign, and span 0.54 eV, or 12% of r²SCAN+rVV10's value. RPBE, without dispersion, has the same sign as r²SCAN+rVV10."}, {"quantity": "dimerisation energy of the product", "definition": "2 AlF₂Br → (AlF₂Br)₂", "eV": {"r²SCAN+rVV10": -2.16, "HSE06-D3(BJ)": -2.01, "rev-vdW-DF2": -1.84, "RPBE": -1.49, "ωB97M-V": -2.05}, "agreement": "The 4 methods with dispersion agree on the sign, and span 0.32 eV, or 15% of r²SCAN+rVV10's value. RPBE, without dispersion, has the same sign as r²SCAN+rVV10."}, {"quantity": "energy to take up the last ligand from another reagent", "definition": "[the starting surface] + SiBr₄ → [the surface with 1 Br on its Al atom and 1 F fewer] + SiFBr₃", "eV": {"r²SCAN+rVV10": -0.38, "HSE06-D3(BJ)": -0.47, "rev-vdW-DF2": -0.34, "RPBE": -0.34, "ωB97M-V": -0.38}, "agreement": "The 4 methods with dispersion agree on the sign, and span 0.13 eV, or 34% of r²SCAN+rVV10's value. RPBE, without dispersion, has the same sign as r²SCAN+rVV10."}, {"quantity": "energy of the whole removal from this site by that reagent", "definition": "[the starting surface] + SiBr₄ → [the surface without its Al atom and 3 F] + AlF₂Br + SiFBr₃", "eV": {"r²SCAN+rVV10": 4.12, "HSE06-D3(BJ)": 4.02, "rev-vdW-DF2": 3.65, "RPBE": 2.59, "ωB97M-V": 3.98}, "agreement": "The 4 methods with dispersion agree on the sign, and span 0.47 eV, or 11% of r²SCAN+rVV10's value. RPBE, without dispersion, has the same sign as r²SCAN+rVV10."}], "states": {"about": "All of these are r²SCAN+rVV10's, unless a key names another method. An atom's number is its place in the cell, and a bonded neighbour is any atom within about 1.3 times the sum of the covalent radii. A slab's gap and edges are those of the whole thin slab at its k-points, surface states and underside included, so they aren't the material's own. Where a molecule has no bound empty level, its LUMO is a state of its box. The dipole is the whole cell's, and is positive where its positive end is on top. Numbers differ from state to state. Positions are those of the reacting atom, its ligands and their bonded neighbours, or of the atoms around a vacancy, with the vacuum along +z.", "each": [{"state": "the starting surface", "formula": "Al₅₆O₇₀F₂₈", "other_starts_relaxed_by_dft_lie_higher_by_eV": [0.2, 0.27, 0.4, 0.97], "bonded_neighbours_Å": {"Al144": "F136 1.73, F149 1.85, F150 1.91, O127 1.89, O125 1.92, O121 1.93"}, "bonds_that_tie_it_to_the_surface_Å": {"Al144": [1.73, 1.85, 1.89, 1.91, 1.92, 1.93]}, "bader_charges_e": {"Al144": 2.62}, "gap_eV": {"r²SCAN+rVV10": 5.84, "HSE06-D3(BJ)": 6.89}, "band_edges_from_the_vacuum_eV": {"r²SCAN+rVV10": {"highest_filled": -8.89, "lowest_empty": -3.05}, "HSE06-D3(BJ)": {"highest_filled": -9.8, "lowest_empty": -2.9}}, "dipole_e_Å": 0.89, "positions_Å": "O121 10.51 3.51 14.92; O125 9.64 1.13 14.73; O127 12.09 1.51 14.76; F136 9.49 2.67 16.96; Al144 10.77 1.96 16.04; F149 10.54 0.27 16.77; F150 12.40 2.51 16.88"}, {"state": "the surface with 1 Br on its Al atom and 1 F fewer", "formula": "Al₅₆O₇₀BrF₂₇", "other_starts_relaxed_by_dft_lie_higher_by_eV": [0.39, 0.45, 0.49, 1.01, 1.01], "bonded_neighbours_Å": {"Al144": "F136 1.73, F151 1.90, O127 1.86, O125 1.91, O121 1.93, Br154 2.60"}, "bonds_that_tie_it_to_the_surface_Å": {"Al144": [1.73, 1.86, 1.9, 1.91, 1.93]}, "ligands'_bonds_to_metal_atoms_Å": ["Br: Br154–Al144 2.60, Br154–Al145 2.33"], "rise_from_its_starting_place_Å": 0.01, "bader_charges_e": {"Al144": 2.59, "Br154": -0.76}, "gap_eV": {"r²SCAN+rVV10": 6.02, "HSE06-D3(BJ)": 7.05}, "band_edges_from_the_vacuum_eV": {"r²SCAN+rVV10": {"highest_filled": -8.76, "lowest_empty": -2.74}, "HSE06-D3(BJ)": {"highest_filled": -9.65, "lowest_empty": -2.6}}, "dipole_e_Å": 1.07, "positions_Å": "O121 10.54 3.48 14.94; O125 9.65 1.13 14.71; O127 12.11 1.45 14.85; F136 9.48 2.63 16.96; Al144 10.77 1.92 16.04; Al145 13.73 1.36 15.65; F151 10.43 0.20 16.78; Br154 12.80 2.14 17.65"}, {"state": "HBr", "formula": "HBr", "bonded_neighbours_Å": {"H1": "Br2 1.42"}, "bader_charges_e": {"H1": 0.13, "Br2": -0.13}}, {"state": "HF", "formula": "HF", "bonded_neighbours_Å": {"H1": "F2 0.92"}, "bader_charges_e": {"H1": 0.72, "F2": -0.72}}, {"state": "the surface without its Al atom and 3 F", "formula": "Al₅₅O₇₀F₂₅", "other_starts_relaxed_by_dft_lie_higher_by_eV": [0.55, 0.56, 0.66, 0.76, 0.76, 0.93], "bonded_neighbours_Å": {"O125": "Al143 1.69, Al119 1.81, Al106 1.92", "O127": "Al144 1.74, Al113 1.78, Al106 1.87", "O121": "Al141 1.74, Al117 1.78, Al106 1.86", "Al141": "F147 1.64, F134 1.88, O133 1.74, O121 1.74", "Al143": "O125 1.69, O120 1.70, O129 1.71", "F148": "Al144 1.64", "Al119": "O133 1.77, O125 1.81, O88 1.90, O101 1.94, O98 2.00, F136 1.81", "F136": "Al119 1.81, Al110 1.83"}, "gap_eV": {"r²SCAN+rVV10": 5.66, "HSE06-D3(BJ)": 6.65}, "dipole_e_Å": 0.97, "positions_Å": "Al119 8.04 1.61 13.92; O121 10.47 3.60 14.77; O125 9.54 1.13 14.81; O127 12.18 1.55 14.78; F136 6.96 0.37 14.67; Al141 8.96 3.99 15.53; Al143 9.84 -0.53 15.00; F148 13.44 2.67 17.14"}, {"state": "AlF₂Br", "formula": "AlBrF₂", "bonded_neighbours_Å": {"Al1": "F2 1.63, F3 1.63, Br4 2.21"}, "bader_charges_e": {"Al1": 2.52, "F2": -0.87, "F3": -0.87, "Br4": -0.78}, "homo_lumo_gap_eV": {"r²SCAN+rVV10": 6.26, "HSE06-D3(BJ)": 6.83}, "positions_Å": "Al1 8.18 8.02 7.77; F2 8.98 8.34 6.39; F3 7.03 6.87 7.76; Br4 8.65 9.13 9.62"}, {"state": "AlF₃", "formula": "AlF₃", "bonded_neighbours_Å": {"Al1": "F4 1.63, F3 1.63, F2 1.63"}, "bader_charges_e": {"Al1": 2.6, "F4": -0.87}}, {"state": "(AlF₂Br)₂", "formula": "Al₂Br₂F₄", "bonded_neighbours_Å": {"Al1": "F2 1.63, F7 1.80, F3 1.80, Br4 2.21", "Al5": "F6 1.63, F7 1.80, F3 1.80, Br8 2.21"}, "bader_charges_e": {"Al1": 2.55, "Al5": 2.55, "F7": -0.9, "Br8": -0.78}}, {"state": "SiBr₄", "formula": "SiBr₄", "bonded_neighbours_Å": {"Si1": "Br4 2.19, Br3 2.19, Br5 2.19, Br2 2.19"}, "bader_charges_e": {"Si1": 2.72, "Br5": -0.68}}, {"state": "SiFBr₃", "formula": "SiBr₃F", "bonded_neighbours_Å": {"Si1": "F2 1.58, Br3 2.18, Br4 2.18, Br5 2.18"}, "bader_charges_e": {"Si1": 2.94, "F2": -0.86, "Br5": -0.69}}]}, "run_times": ["r²SCAN+rVV10 relaxation in our DFT code, with the learned potential PET-MAD choosing the steps, 26 runs (150 to 154 atoms): 70 to 509 s each on 16 vCPUs (AMD EPYC, AMD EPYC 9755, Intel Xeon, Intel Xeon 6975P-C).", "r²SCAN+rVV10 single point in our DFT code, with a search for lower electronic states, 25 runs (150 to 154 atoms): 54 to 229 s each on 16 vCPUs (AMD EPYC, AMD EPYC 9755, Intel Xeon, Intel Xeon 6975P-C).", "search for low forms with the learned potential PET-MAD and D3(BJ), 9 runs (150 to 154 atoms): 702 to 7,473 s each on 16 vCPUs (AMD EPYC, Intel Xeon).", "search for low forms with the learned potential PET-MAD and D3(BJ), 2 runs (154 atoms): 2,964 to 3,187 s each on 32 vCPUs (AMD EPYC, Intel Xeon).", "rev-vdW-DF2 single point in our DFT code, with a search for lower electronic states, 4 runs (150 to 154 atoms): 68 to 110 s each on 16 vCPUs (AMD EPYC, AMD EPYC 9755).", "RPBE single point in our DFT code, with a search for lower electronic states, 4 runs (150 to 154 atoms): 62 to 79 s each on 16 vCPUs (AMD EPYC 9755, Intel Xeon).", "HSE06-D3(BJ) single point in our DFT code, with a search for lower electronic states, 4 runs (150 to 154 atoms): 13 to 21 s each on one H100.", "ωB97M-V single point in our DFT code, with a search for lower electronic states, 4 runs (150 to 154 atoms): 32 to 39 s each on one H100.", "search for a molecule's low forms with the learned potential OrbMol-v2, 7 runs (2 to 7 atoms): 9 to 21 s each on 8 vCPUs (AMD EPYC, Intel Xeon).", "r²SCAN+rVV10 relaxation of a molecule in our DFT code, with the learned potential OrbMol-v2 choosing the steps, 7 runs (2 to 8 atoms): 12 to 37 s each on 16 vCPUs (AMD EPYC, Intel Xeon).", "r²SCAN+rVV10 single point of a molecule in our DFT code, with a search for lower electronic states, 6 runs (2 to 5 atoms): 29 to 37 s each on 8 vCPUs (AMD EPYC).", "rev-vdW-DF2 single point of a molecule in our DFT code, with a search for lower electronic states, 6 runs (2 to 5 atoms): 18 to 25 s each on 8 vCPUs (AMD EPYC).", "RPBE single point of a molecule in our DFT code, with a search for lower electronic states, 6 runs (2 to 5 atoms): 9 to 25 s each on 8 vCPUs (AMD EPYC).", "HSE06-D3(BJ) single point of a molecule in our DFT code, with a search for lower electronic states, 4 runs (2 to 4 atoms): 19 to 49 s each on 8 vCPUs (AMD EPYC).", "ωB97M-V single point of a molecule in our DFT code, with a search for lower electronic states, 4 runs (2 to 4 atoms): 59 to 126 s each on 8 vCPUs (AMD EPYC).", "r²SCAN+rVV10 single point of a molecule in our DFT code, with a search for lower electronic states (8 atoms): 65 s on 16 vCPUs (Intel Xeon).", "rev-vdW-DF2 single point of a molecule in our DFT code, with a search for lower electronic states (8 atoms): 24 s on 16 vCPUs (Intel Xeon).", "RPBE single point of a molecule in our DFT code, with a search for lower electronic states (8 atoms): 21 s on 16 vCPUs (Intel Xeon).", "HSE06-D3(BJ) single point of a molecule in our DFT code, with a search for lower electronic states, 3 runs (5 to 8 atoms): 9 to 11 s each on one H200.", "ωB97M-V single point of a molecule in our DFT code, with a search for lower electronic states, 2 runs (5 to 8 atoms): 13 to 17 s each on one H200.", "ωB97M-V single point of a molecule in our DFT code, with a search for lower electronic states (5 atoms): 17 s on one H100."]}